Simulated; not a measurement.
{"formula": "BaAuSb2", "space_group": "Cmcm", "property": "relaxed structure and formation energy", "method": {"name": "r²SCAN+rVV10", "program": "dft"}, "notes": ["A learned potential took the relaxation's first steps, and DFT finished it. No distortion of lower symmetry was looked for, except any that an order of spins or orbitals brings, so the crystal may be unstable against one.", "The values with spin–orbit coupling rest on a further run, with no atom moved. All the others leave it out.", "The hull is built from a list of measured and predicted phases of these elements, in the same method. Most of those were relaxed by a learned potential and then loosely by DFT, which in a few left the potential's cell as it was.", "In our tests the cohesive energies of 22 transition metals missed by 0.4 eV per atom on average, and a compound carries its elements' errors in proportion.", "The states at the Fermi level are averaged over about 0.1 eV.", "A label such as Sb1 counts that element's sites, in the structure's order.", "The formation energy is relative to bcc Ba, fcc Au and rhombohedral Sb.", "Our list of phases has no other structure of this formula, so none was compared."], "values": {"formation_energy_eV_per_atom": -0.742, "energy_above_hull_meV_per_atom": 54, "cohesive_energy_eV_per_atom": 3.65, "band_gap_eV": 0.0, "states_at_fermi_level_per_eV_per_atom": 0.34, "unenhanced_sommerfeld_coefficient_mJ_per_K2_per_mol_of_atoms": 0.79, "density_g_per_cm3": 8.06, "volume_Å3_per_atom": 29.75, "magnetic_order": "none", "formation_energy_with_spin_orbit_eV_per_atom": -0.747, "band_gap_with_spin_orbit_eV": 0.0, "states_at_fermi_level_with_spin_orbit_per_eV_per_atom": 0.34, "dimensions_of_bonding": 3, "is_polar": false, "nearest_neighbours_Å": {"Au–Sb": 2.75, "Ba–Sb": 3.6}, "neighbours": {"Ba": "10 Sb at 3.60 to 3.81 Å and 5 Au (4 at 3.86 and 1 at 3.92 Å)", "Au": "5 Sb (1 at 2.75, 2 at 2.78 and 2 at 2.86 Å) and 5 Ba (4 at 3.86 and 1 at 3.92 Å)", "Sb1": "1 Au at 2.75 Å, 2 Sb at 2.91 Å and 6 Ba (2 at 3.60 and 4 at 3.81 Å)", "Sb2": "4 Au (2 at 2.78 and 2 at 2.86 Å), 4 Sb at 3.58 Å and 4 Ba (2 at 3.61 and 2 at 3.76 Å)"}, "lowest_mixture_of_other_formulas": [{"formula": "BaAuSb", "space_group": "P6_3/mmc", "share_of_atoms": 0.75, "formation_energy_eV_per_atom": -1.061, "structure_is_from": "the Materials Project"}, {"formula": "Sb", "share_of_atoms": 0.25}], "energy_above_that_mixture_meV_per_atom": 54}, "structure": {"cell": {"a": 4.93, "b": 18.58, "c": 5.197}, "sites": [["Ba", "4c", 0, 0.1059, 0.25], ["Au", "4c", 0, 0.3168, 0.25], ["Sb", "4c", 0, 0.4646, 0.25], ["Sb", "4c", 0, 0.7477, 0.25]], "relaxed_in": "r²SCAN+rVV10", "before_relaxation": {"source": "a calculated one from the Alexandria database", "space_group": "Cmcm", "cell": {"a": 5.007, "b": 19.074, "c": 5.197}, "sites": [["Ba", "4c", 0, 0.105, 0.25], ["Au", "4c", 0, 0.3187, 0.25], ["Sb", "4c", 0, 0.464, 0.25], ["Sb", "4c", 0, 0.7491, 0.25]]}}, "notes_on_the_results": {"notes": ["No moments survive from a start with parallel spins."], "on_the_method": {"known_error": "On compounds with a large volume per atom in our tests, it missed measured formation enthalpies by 0.06 eV per atom and volumes by 1.7% on average. Its competing phases and elements may have used any of our builds. Put on one zero, their energies agreed within 0.13 meV per atom in nine of ten, but about one magnetic run in fifty ended in another state."}}, "run_times": {"relaxation_and_ground_state": ["The learned potential PET-MAD, first guess at the structure, which DFT may not use (8 atoms): 14 s on 4 vCPUs (AMD EPYC).", "r²SCAN+rVV10 single point, 2 runs (8 atoms): 13 s (189 k-points, light settings) and 17 s (48 k-points, spin-polarised) on 4 vCPUs (AMD EPYC).", "r²SCAN+rVV10 single point, 2 runs (8 atoms): 7 s (189 k-points, spin-polarised, light settings) and 9 s (400 k-points) on 16 vCPUs (AMD EPYC).", "r²SCAN+rVV10 relaxation, 2 runs (8 atoms, 6 steps): 14 s (160 k-points) and 16 s (400 k-points) on 16 vCPUs (AMD EPYC).", "r²SCAN+rVV10 single point with band energies (8 atoms, 216 k-points, bands at 186 k-points): 13 s on 16 vCPUs (AMD EPYC).", "r²SCAN+rVV10 single point with density of states (8 atoms, 72 k-points, 576-point k-mesh for the density of states): 11 s on 16 vCPUs (AMD EPYC).", "r²SCAN+rVV10+SOC single point with density of states (8 atoms, 72 k-points, 576-point k-mesh for the density of states): 21 s on 16 vCPUs (AMD EPYC).", "Together these used 27 vCPU-minutes."]}}